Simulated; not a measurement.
{"formula": "Ge4Se3S", "space_group": "P-1", "property": "point defect", "of": {"defect": "S on Se's site", "site": ["Se", "2i", 0.2975, 0.8065, 0.8499]}, "method": {"name": "HSE06 supercell at one k-point, with the atoms relaxed from where r²SCAN+rVV10 left them after a search in PBEsol, and corrected for its size, with r²SCAN+rVV10's changes of energy in a larger supercell of 144 atoms", "program": "VASP 6.6.1, with our DFT code for the band gap and the permittivities, and pydefect 0.10.1 for the correction", "known_error": "This sort of defect wasn't checked systematically, but donors' levels deeper than 0.1 eV were 0.3 eV from measured ones on average, and anion vacancies' 0.5 eV; those tests had no larger supercell and no relaxation in the hybrid."}, "notes": ["An electron that might trap itself beside it wasn't sought. Only the nearest neighbours are listed, so longer bonds may be left out. An element's sites are numbered in the order in which the structure lists them.", "The remaining notes are on the crystal's structure and ground state.", "The gap in r²SCAN+rVV10 is typically 20 to 30% too narrow, by our tests."], "values": {"host_band_gap_eV": 1.46, "stable_charges": [0], "transition_levels": []}, "structure": {"cell": {"a": 5.877, "b": 5.877, "c": 11.481, "alpha": 101.78, "beta": 102.24, "gamma": 100.62}, "sites": [["Ge", "2i", 0.1279, 0.2457, 0.1247], ["Ge", "2i", 0.2415, 0.6162, 0.6207], ["Ge", "2i", 0.244, 0.8698, 0.3799], ["Ge", "2i", 0.3624, 0.255, 0.8678], ["Se", "2i", 0.2074, 0.6968, 0.1511], ["Se", "2i", 0.2975, 0.8065, 0.8499], ["Se", "2i", 0.3034, 0.2988, 0.3547], ["S", "2i", 0.1889, 0.2113, 0.6501]], "relaxed_in": "r²SCAN+rVV10", "starting_structure": "an ordered model of a disordered alloy, made by putting other elements into a structure from the Materials Project or the Crystallography Open Database and relaxing it with the learned potential PET-OMat"}, "ground_state": {"method": "r²SCAN+rVV10", "program": "our DFT code", "energy_above_hull_meV_per_atom": 31, "magnetic_order": "none"}, "notes_on_the_results": {"notes": ["Charges from +2 to −2 were calculated, in a supercell of 64 atoms whose images lie 11.8 Å apart. There, at one mean-value k-point, away from Γ, VASP relaxed 80 defect structures with PBEsol, and then, with r²SCAN+rVV10, the best at each charge that the defect held. A relaxation stops, often at its first step in the second functional, once it is predicted to gain under 4 meV more in the first or 8 meV in the second, and that gain is counted. One that runs out of steps may have up to 50 meV left. The size correction (after Kumagai and Oba) uses a static permittivity of 17 to 22 by axis. Each of three sites of Se had its own search through the charges. The numbers here are for the site Se2, on which the defect costs least in r²SCAN+rVV10, to within 0.1 eV, in mid-gap.", "VASP then relaxed the perfect cell and two of the defect's structures in HSE06, on the same lattice but without dispersion forces. The perfect cell's atoms moved by up to 0.01 Å, which gained 0.02 eV, and the defect's structures were given the same moves beforehand. The valence-band top is the perfect cell's highest level, moved by r²SCAN's step from its k-point to the true top. The gap of 1.46 eV is HSE06's by our DFT code on r²SCAN's structure, plus the 0.01 eV by which relaxing widened it at the cell's k-point.", "With r²SCAN+rVV10, VASP also relaxed the states that are stable or nearly so in a larger supercell, of 144 atoms whose images lie 15.6 Å apart, and corrected them likewise. That changed their energies by −0.01 eV at 0. HSE06 wasn't run in that cell, and its energies at those charges are given the same changes.", "The defect is neutral at every Fermi level, with no level found in the gap. No positive state was found to be stable in the gap. No negative state was found to be stable in the gap.", "Counting from the valence-band top, the study from r²SCAN+rVV10's energies, in HSE06's gap of 1.45 eV on r²SCAN's structure, has no level in the gap.", "At a charge of 0, it has 3 Ge at 2.43 Å, where Se had 3 Ge at 2.55 Å.", "The defect's own relaxation in HSE06 gained 0.03 eV at +2 and 0.00 eV at 0.", "The levels on the other sites are only for information, and are from r²SCAN+rVV10's energies in the first supercell, counted from HSE06's valence-band top. On Se1 it costs as much in mid-gap, and has no level in the gap. On Se3 it costs 0.01 eV more in mid-gap, and has no level in the gap."]}, "run_times": {"this_property": ["Our DFT code, r²SCAN single point (16 atoms, 32 k-points): 13 s on 4 vCPUs (AMD EPYC).", "Our DFT code, r²SCAN single point (16 atoms, 140 k-points): 18 s on 16 vCPUs (AMD EPYC).", "Our DFT code, r²SCAN single point with band energies, 3 runs (16 atoms): from 8 s (60 k-points, bands at 4 k-points) to 20 s (32 k-points, bands at 133 k-points) on 16 vCPUs (AMD EPYC), summing to 41 s.", "Our DFT code, r²SCAN single point with band energies (16 atoms, 32 k-points, bands at 15 k-points): 17 s on 4 vCPUs (AMD EPYC).", "Our DFT code, HSE06 single point with band energies (16 atoms, 60 k-points, bands at 9 k-points): 6.8 min on 32 vCPUs (AMD EPYC).", "Our DFT code, r²SCAN DFPT Γ-point phonons, permittivity and Born charges with their ground state (16 atoms, 84 k-points, 216-point k-mesh for the density and further k-points of its own for the field's response): 7.6 min on 16 vCPUs (AMD EPYC).", "pydefect, finite-size charge corrections, 78 runs: 2 to 3 s each on 4 vCPUs, summing to 3.5 min.", "Its runs, timed or not, include those on the perfect crystal, and the semilocal search for the defect's structures."]}}